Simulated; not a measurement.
{"formula": "Rb3Ho2TmO6", "space_group": "C2/m", "property": "relaxed structure and formation energy", "method": {"name": "r²SCAN", "program": "our DFT code", "known_error": "On compounds of trivalent lanthanides with 4f in the core in our tests, it missed measured volumes by 1.5% and five formation enthalpies by 0.1 eV per atom on average. Its competing phases and elements may have used any of our builds. Put on one zero, their energies agreed within 0.13 meV per atom in nine of ten, but about one magnetic run in fifty ended in another state."}, "notes": ["A learned potential took the relaxation's first steps, and DFT finished it. No distortion of lower symmetry was looked for, except any that an order of spins or orbitals brings, so the crystal may be unstable against one.", "The hull is built from a list of measured and predicted phases of these elements, in the same method. Most of those were relaxed by a learned potential and then loosely by DFT, which in a few left the potential's cell as it was.", "A label such as Rb1 counts that element's sites, in the structure's order.", "The formation energy is relative to bcc Rb, hcp Ho (taken without spin, though weak 5d moments would lower that metal by about 20 meV per atom in r²SCAN with 4f frozen), hcp Tm (taken without spin, though weak 5d moments would lower that metal by about 25 meV per atom in r²SCAN with 4f frozen) and O₂ molecules.", "Our list of phases has no other structure of this formula, so none was compared.", "Ho and Tm are calculated as trivalent, with their 4f electrons held in the core, so those moments and levels are left out. Their PAW files are pslibrary's, regenerated with an added f projector that was set by agreement with VASP.", "Holding 4f in the core leaves false steps in formation energy from one lanthanide to the next. In our tests against measurement, and relative to La₂O₃, the sesquioxides in plain r²SCAN are bound too weakly by 0.4 eV for each Pr, 0.25 for Nd and 0.1 for Sm, and too strongly by up to 0.1 for Tb to Er and 0.2 for Tm. Gd's and Lu's, with 4f in the valence, are 0.15 and 0.2 too weak on that scale. The steps are smaller in alloys. The energy above the hull mostly cancels these steps. A frozen 4f shell overstates the lanthanides' contraction. In our r²SCAN tests against measured cells, insulators' volumes were typically 2% too large with Pr or Nd and 1 to 2% too small with Dy to Tm, against 0.5% too large with Y, La or Lu. Tm's empty 4f level may really lie below the conduction band, and narrow the gap.", "The gap in r²SCAN is usually too narrow, unless a real 4f level lies inside it."], "structure": {"cell": {"a": 5.961, "b": 10.324, "c": 6.792, "beta": 107.01}, "sites": [["Rb", "2a", 0, 0, 0], ["Rb", "4g", 0, 0.3335, 0], ["Ho", "4h", 0, 0.1667, 0.5], ["Tm", "2d", 0, 0.5, 0.5], ["O", "4i", 0.2277, 0, 0.6743], ["O", "8j", 0.2233, 0.3348, 0.6743]], "relaxed_in": "r²SCAN", "before_relaxation": {"source": "a calculated one from the Alexandria database", "space_group": "C2/m", "cell": {"a": 6.025, "b": 10.436, "c": 6.852, "beta": 107.05}, "sites": [["Rb", "2a", 0, 0, 0], ["Rb", "4g", 0, 0.3335, 0], ["Ho", "4h", 0, 0.1667, 0.5], ["Tm", "2d", 0, 0.5, 0.5], ["O", "4i", 0.2274, 0, 0.6739], ["O", "8j", 0.2233, 0.3347, 0.6739]]}}, "values": {"formation_energy_eV_per_atom": -3.01, "energy_above_hull_meV_per_atom": 2, "band_gap_eV": 4.13, "gap_is_direct": false, "least_direct_gap_eV": 4.22, "density_g_per_cm3": 7.07, "volume_Å3_per_atom": 16.66, "magnetic_order_without_4f_moments": "none", "dimensions_of_bonding": 3, "is_polar": false, "nearest_neighbours_Å": {"Tm–O": 2.27, "Ho–O": 2.29, "Rb–O": 2.9}, "neighbours": {"Rb1": "6 O (4 at 2.90 and 2 at 2.91 Å)", "Rb2": "6 O (4 at 2.90 and 2 at 2.92 Å)", "Ho": "6 O at 2.29 Å [HoO₆ octahedron, angles 82 to 98°]", "Tm": "6 O at 2.27 Å [TmO₆ octahedron, angles 83 to 97°]", "O1": "1 Tm at 2.27 Å, 2 Ho at 2.29 Å and 3 Rb (2 at 2.90 and 1 at 2.91 Å)", "O2": "1 Tm at 2.27 Å, 2 Ho at 2.29 Å and 3 Rb (2 at 2.90 and 1 at 2.92 Å)"}, "shortest_distances_of_other_pairs_Å": {"Rb–Rb": 3.44, "Ho–Ho": 3.44, "Ho–Tm": 3.44, "Rb–Tm": 3.81, "Rb–Ho": 3.81}, "lowest_mixture_of_other_formulas": [{"formula": "RbHoO2", "space_group": "P6_3/mmc", "share_of_atoms": 0.667, "formation_energy_eV_per_atom": -2.999, "structure_is_by_analogy": true}, {"formula": "RbTmO2", "space_group": "R-3m", "share_of_atoms": 0.333, "formation_energy_eV_per_atom": -3.037, "structure_is_from": "the Materials Project"}], "energy_above_that_mixture_meV_per_atom": 2}, "notes_on_the_results": {"notes": ["Through its 6 O, Ho shares edges with 3 Ho and 3 Tm. Through its 6 O, Tm shares edges with 6 Ho. That count leaves out Rb.", "The RbHoO₂ in the mixture lies 2 meV per atom below a measured form, which is in space group R-3m (COD 1528049).", "No moments survive from a start with parallel spins.", "The band gap is indirect, from Γ to the zone-boundary point k = (0, 1, 0). The least direct gap lies at a point near k = (0.5, 0.41, −0.5). Here k is in the reciprocal axes of the conventional cell."]}, "run_times": {"relaxation_and_ground_state": ["The learned potential PET-OMat, first guess at the structure, which DFT may not use (12 atoms): 10 s on 4 vCPUs (AMD EPYC).", "Our DFT code, r²SCAN single point, 2 runs (12 atoms): 19 s (48 k-points, spin-polarised) and 51 s (192 k-points) on 4 vCPUs (Intel Xeon).", "Our DFT code, r²SCAN relaxation (12 atoms, 48 k-points, 5 steps): 32 s on 4 vCPUs (Intel Xeon).", "Our DFT code, r²SCAN single point with band energies, 2 runs (12 atoms, 48 k-points): 6 s (bands at 106 k-points) and 11 s (bands at 118 k-points) on 16 vCPUs (Intel Xeon).", "Our DFT code, r²SCAN single point with band energies (12 atoms, 48 k-points, bands at 44 k-points): 33 s on 4 vCPUs (Intel Xeon).", "Together these used 14 vCPU-minutes."]}}